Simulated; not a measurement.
{"formula": "USiO4", "space_group": "I4_1/amd", "property": "electronic permittivity and Born charges", "method": {"name": "HSE06 perturbation theory, with the ions held, on the structure from r²SCAN+U (U = 1 eV on uranium), in its magnetic order and averaged over that order's domains", "program": "dft", "known_error": "In our tests of HSE06 on 15 magnetic insulators, beside four in which it gave no value or didn't finish, the electronic permittivity was typically 6% from the measured one, and no crystal's mean error was much over 10%, except in two compounds of Eu, whose values were 20 and 51% too high."}, "notes": ["The indices and the reflectance, at normal incidence, hold well below the gap and above the vibrations, and the polarisability is by Clausius and Mossotti's relation. A single permittivity is a mean over directions, and the single index and the reflectance follow from the mean electronic permittivity. The principal indices are listed lowest first, and the birefringence is their spread.", "Tensors have x along a and y in the plane of a and b, and a Born tensor is that of the atom at its site's listed position, with a row for each direction of the field.", "The structure's stability wasn't tested in HSE06.", "The values leave out spin–orbit coupling.", "The remaining notes are on the crystal's structure and ground state.", "The ground state's moments on uranium are the spins alone, without the orbital moments that spin–orbit coupling brings. The real moments on uranium, and their order, may be quite different, or they may vanish.", "In our tests on UO₂, CeO₂ and CeF₃, the gap in r²SCAN+U was about 1 to 3 eV too narrow (against the measured gaps in Chen and Kaltsoyannis, J. Phys. Chem. C 126, 11426, 2022; Lukens et al., Chemical Science, 2023; and Itoh et al., Journal of Luminescence, 2009).", "With spin–orbit coupling a gap in r²SCAN+U is usually too narrow, so it needn't be nearer the real one than the gap without.", "r²SCAN+U can choose the wrong magnetic order, or give one to a crystal that really has none."], "structure": {"origin_choice": 2, "cell": {"a": 6.989, "c": 6.286}, "sites": [["U", "4a", 0, 0.75, 0.125], ["Si", "4b", 0, 0.25, 0.375], ["O", "16h", 0, 0.0698, 0.209]], "relaxed_in": "r²SCAN+U (U = 1 eV on uranium)", "starting_structure": "a measured one from the Crystallography Open Database"}, "values": {"electronic_permittivity": 3.81, "refractive_index": 1.95, "principal_refractive_indices": [1.952, 1.952, 1.955], "birefringence": 0.004, "reflectance_below_the_gap": 0.104, "electronic_polarisability_Å3_per_formula_unit": 8.87, "electronic_permittivity_tensor": [[3.81, 0, 0], [0, 3.81, 0], [0, 0, 3.82]], "born_charges_e": [{"site": "U", "mean": 5.28, "tensor": [[5.38, 0, 0], [0, 5.38, 0], [0, 0, 5.07]]}, {"site": "Si", "mean": 3.79, "tensor": [[3.42, 0, 0], [0, 3.42, 0], [0, 0, 4.52]]}, {"site": "O", "mean": -2.27, "tensor": [[-1.22, 0, 0], [0, -3.18, -0.42], [0, -0.27, -2.4]]}]}, "measured": ["Measured: refractive index 1.83 (coffinite, at 589 nm, average index, synthetic)."], "ground_state": {"method": "r²SCAN+U", "program": "dft", "energy_above_hull_meV_per_atom": 0, "magnetic_order": "antiferromagnetic"}, "run_times": {"this_property": ["HSE06 single point (12 atoms, 3×3×3 k-mesh, spin-polarised): 2.6 min on 16 vCPUs (AMD EPYC).", "HSE06 DFPT permittivity and Born charges with their ground state (12 atoms, 3×3×3 k-mesh, spin-polarised): 15 min on 16 vCPUs (AMD EPYC).", "Together these used 4.7 vCPU-hours."]}}